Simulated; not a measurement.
{"formula": "AuAsSe", "space_group": "Cm", "property": "one free layer's structure and bands, and the energy to peel it off the crystal", "method": {"name": "r²SCAN+rVV10, with HSE06 for the gap that is marked so", "program": "dft", "known_error": "In our tests its exfoliation energies lay within the wide scatter of measurements for three crystals and 35% under the one measurement for a fourth, the gaps of 11 monolayers were on average a fifth narrower than tunnelling spectra give on a substrate (which itself narrows them), and the ionisation energies of three dichalcogenides were within 0.15 eV of the usual values on a substrate, so that with the narrow gaps their affinities came out 0.4 to 0.6 eV too large, while wide-gap BN's ionisation energy was 1.5 eV too small. Those tests were all without HSE06."}, "notes": ["Energies are for each Å² that the layer has in the crystal.", "X lies along the layer's a, and Y along its b.", "The layer is polar, so its ionisation energies and affinities are for its lower face and then its upper one, by the heights in its structure.", "The layer's other figures leave out spin–orbit coupling.", "The layer was relaxed with about 14 Å of vacuum between its images, keeping its symmetry, and wasn't tested for distortions or unstable vibrations. Its cell is converged to about 0.3% by its stress, with any steps made between relaxations in fixed cells.", "The space group and the ground state are the bulk crystal's, as are the sizes of the errors in the later notes, though their warnings about the method hold for the layer too.", "The remaining notes are on the crystal's structure and ground state.", "The crystal lies 43 meV per atom above another structure of this formula, one from our own calculations in space group Pbca."], "caution": "Some of these results are doubtful; see the notes after them.", "structure": {"free_layer": {"layer_group_in_its_standard_setting": "pm11", "cell": {"a": 3.688, "b": 4.365, "gamma": 90.0}, "columns": ["element", "x", "y", "height_Å"], "atoms": [["Au", 0.0, 0.1567, -0.029], ["As", 0.5, 0.8343, -0.947], ["Se", 0.5, 0.4944, 0.947]], "relaxed_in": "r²SCAN+rVV10"}, "bulk_crystal": {"cell": {"a": 7.822, "b": 3.781, "c": 4.56, "beta": 93.5}, "sites": [["Au", "2a", 0, 0, 0], ["As", "2a", 0.3851, 0, 0.2935], ["Se", "2a", 0.6109, 0, 0.6789]], "relaxed_in": "r²SCAN+rVV10", "starting_structure": "a calculated one from the Alexandria database"}}, "values": {"exfoliation_energy_meV_per_Å2": 28.6, "exfoliation_energy_meV_per_atom": 164, "layer_band_gap_eV": 0.88, "layer_gap_is_direct": false, "layer_least_direct_gap_eV": 1.34, "layer_valence_top_at": "Y", "layer_conduction_bottom_at": "a point 0.6 of the way from Γ to X", "layer_band_gap_hse06_eV": 1.18, "layer_band_gap_with_spin_orbit_eV": 0.68, "layer_ionisation_energy_eV": [5.08, 5.19], "layer_electron_affinity_eV": [4.2, 4.31], "layer_step_in_vacuum_level_eV": 0.11, "layer_magnetic_order": "none", "layer_thickness_between_outermost_nuclei_Å": 1.89, "layer_strain_when_freed_percent": {"least": -4.3, "greatest": -2.5}, "layer_spacing_in_the_crystal_Å": 3.9, "shortest_contact_between_layers_Å": 3.22}, "ground_state": {"method": "r²SCAN+rVV10", "program": "dft", "energy_above_hull_meV_per_atom": 43, "magnetic_order": "none"}, "notes_on_the_results": {"notes": ["Where the edges lie is less sure than the gap, since other valleys may come close.", "In HSE06, by the DFT code, at the same positions and without spin–orbit coupling or a dipole correction, the layer's gap is 1.18 eV, indirect by 0.42 eV. The crystal's gap in HSE06 is zero.", "In the DFT code's r²SCAN+rVV10, with no dipole correction, the layer's gap is 0.68 eV with spin–orbit coupling and 0.88 eV without.", "The shortest contact between the crystal's layers is Au–As, which may be partly a chemical bond, unlike those in the van der Waals crystals of our tests."]}, "run_times": {"this_property": ["r²SCAN+rVV10 single point, 6 runs (3 atoms, 3,060 k-points): 24 to 29 s each on 16 vCPUs (AMD EPYC), summing to 2.6 min.", "r²SCAN+rVV10 single point, 3 runs (3 atoms): from 11 s (63 k-points, cell with vacuum) to 17 s (180 k-points, cell with vacuum) on 4 vCPUs (AMD EPYC), summing to 39 s.", "r²SCAN+rVV10 relaxation in a fixed cell, 6 runs (3 atoms, 180 k-points, cell with vacuum): from 12 s to 15 s (both of those: 6 steps) on 16 vCPUs (AMD EPYC), summing to 82 s.", "r²SCAN+rVV10 single point with band energies, 8 runs (3 atoms, 63 k-points, cell with vacuum): from 14 s (bands at 30 k-points) to 28 s (bands at 150 k-points) on 4 vCPUs (AMD EPYC), summing to 2.4 min.", "HSE06 single point with band energies, 2 runs (3 atoms): 15 s (245 k-points, bands at 7 k-points) and 22 s (70 k-points, bands at 9 k-points) on 16 vCPUs (AMD EPYC).", "r²SCAN+rVV10+SOC single point with band energies, 2 runs (3 atoms, 50 k-points): 10 s (bands at 17 k-points) and 13 s (with a search for the band edges over many further k-points) on 16 vCPUs (AMD EPYC).", "Together these used 92 vCPU-minutes."]}}